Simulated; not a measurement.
{"formula": "Y2CoRhO6", "space_group": "P2_1/c", "property": "electronic permittivity and Born charges", "method": {"name": "HSE06 perturbation theory, with the ions held, on the structure from r²SCAN+U (U = 2.3 eV on Co)", "program": "dft", "known_error": "In our tests of HSE06 on 19 crystals without moments, the electronic permittivity was typically 2% from the measured one, and at worst 35% too low."}, "notes": ["The indices and the reflectance, at normal incidence, hold well below the gap and above the vibrations, and the polarisability is by Clausius and Mossotti's relation. A single permittivity is a mean over directions, and the single index and the reflectance follow from the mean electronic permittivity. The principal indices are listed lowest first, and the birefringence is their spread.", "Tensors have x along a and y in the plane of a and b, and a Born tensor is that of the atom at its site's listed position, with a row for each direction of the field. An element's sites are numbered in the structure's order.", "The structure's stability wasn't tested in HSE06.", "The remaining notes are on the crystal's structure and ground state.", "In a compound of low-spin Fe, Co or Ni without moments, the gap in r²SCAN+U can be too wide as well as too narrow."], "caution": "Some of these results are doubtful; see the notes after them.", "values": {"electronic_permittivity": 5.87, "refractive_index": 2.42, "principal_refractive_indices": [2.394, 2.404, 2.47], "birefringence": 0.076, "reflectance_below_the_gap": 0.173, "electronic_polarisability_Å3_per_formula_unit": 16.0, "electronic_permittivity_tensor": [[5.77, 0, 0.02], [0, 6.1, 0], [0.02, 0, 5.75]], "born_charges_e": [{"site": "Y", "mean": 3.94, "tensor": [[4.02, 0.25, 0.09], [0.2, 4.03, 0.02], [0, 0.11, 3.77]]}, {"site": "Co", "mean": 2.93, "tensor": [[2.67, 0.42, -0.61], [-0.58, 3.18, 0.21], [0.65, 0.46, 2.94]]}, {"site": "Rh", "mean": 2.32, "tensor": [[2.03, 0.39, 0.47], [-0.46, 2.61, -0.19], [-0.68, -0.42, 2.32]]}, {"site": "O1", "mean": -2.21, "tensor": [[-2.36, 0.83, 0.18], [0.82, -2.66, -0.06], [0.09, -0.04, -1.59]]}, {"site": "O2", "mean": -2.2, "tensor": [[-2.28, -0.86, -0.24], [-0.8, -2.73, -0.17], [-0.15, -0.05, -1.59]]}, {"site": "O3", "mean": -2.16, "tensor": [[-1.72, 0.4, 0.03], [0.43, -1.53, 0.03], [0.08, 0.02, -3.22]]}]}, "structure": {"cell": {"a": 5.185, "b": 5.59, "c": 9.139, "beta": 125.08}, "sites": [["Y", "4e", 0.2259, 0.0775, 0.7497], ["Co", "2a", 0, 0, 0], ["Rh", "2d", 0.5, 0, 0.5], ["O", "4e", 0.12, 0.2036, 0.4421], ["O", "4e", 0.2524, 0.6863, 0.4459], ["O", "4e", 0.3574, 0.0393, 0.2422]], "relaxed_in": "r²SCAN+U (U = 2.3 eV on Co)", "starting_structure": "a calculated one from the Alexandria database"}, "ground_state": {"method": "r²SCAN+U", "program": "dft", "energy_above_hull_meV_per_atom": 24, "magnetic_order": "none"}, "notes_on_the_results": {"notes": ["Where the gap without exact exchange is narrow or closed, as it is here, HSE06's electronic permittivity can be far off."]}, "run_times": {"this_property": ["HSE06 single point (20 atoms, 36 k-points): 17 s on 16 vCPUs (Intel Xeon).", "HSE06 DFPT permittivity and Born charges with their ground state (20 atoms, 36 k-points, further k-points of its own for the field's response): 7.6 min on 16 vCPUs (Intel Xeon).", "Together these used 2.1 vCPU-hours."]}}